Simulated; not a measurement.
{"formula": "BaLaCr2O8", "space_group": "C2", "property": "electric field gradients and quadrupole couplings", "method": {"name": "r²SCAN+U (U = 1 eV on Cr)", "program": "dft", "known_error": "In our tests on 74 crystals, none a known magnet or with a U, 83 quadrupole couplings lay typically 10% from the measured ones, but small ones can be far off, and in four salts with nearly degenerate d orbitals Fe's Mössbauer splittings were mostly 1.6 to 3 times too large."}, "notes": ["The gradients are for atoms at rest. Vzz is the tensor's principal value of largest size. A coupling is the size of eQVzz/h, for the isotope's tabulated quadrupole moment Q (Stone, IAEA, INDC(NDS)-0833, 2021). A site's number counts its element's sites in the structure's order.", "The gradients are those of the magnetic state, whose order, uneven filling of the orbitals or slight distortion can give a site a gradient or an asymmetry that the structure's symmetry forbids. Where it makes a site's atoms differ, the largest is given. An NQR line leaves out the hyperfine field of that order, which would split it.", "The remaining notes are on the crystal's structure and ground state.", "r²SCAN+U can choose the wrong magnetic order, or give one to a crystal that really has none."], "caution": "Some of these results are doubtful; see the notes after them.", "values": {"sites": {"Ba": {"Vzz_1e21_V_per_m2": -12.7, "asymmetry": 0.19, "isotope": "137Ba", "quadrupole_coupling_size_MHz": 72.2, "highest_NQR_line_MHz": 36.3}, "La": {"Vzz_1e21_V_per_m2": -22.6, "asymmetry": 0.02, "Vzz_axis": "along c", "isotope": "139La", "quadrupole_coupling_size_MHz": 113, "highest_NQR_line_MHz": 24.1}, "Cr": {"Vzz_1e21_V_per_m2": -4.0, "asymmetry": 0.7, "isotope": "53Cr", "quadrupole_coupling_size_MHz": 14.5, "highest_NQR_line_MHz": 7.82}, "O1": {"Vzz_1e21_V_per_m2": 3.72, "asymmetry": 0.56, "isotope": "17O", "quadrupole_coupling_size_MHz": 2.31, "highest_NQR_line_MHz": 0.656}, "O2": {"Vzz_1e21_V_per_m2": 3.87, "asymmetry": 0.37, "isotope": "17O", "quadrupole_coupling_size_MHz": 2.4, "highest_NQR_line_MHz": 0.701}, "O3": {"Vzz_1e21_V_per_m2": -2.78, "asymmetry": 0.63, "isotope": "17O", "quadrupole_coupling_size_MHz": 1.72, "highest_NQR_line_MHz": 0.483}, "O4": {"Vzz_1e21_V_per_m2": 3.84, "asymmetry": 0.31, "isotope": "17O", "quadrupole_coupling_size_MHz": 2.37, "highest_NQR_line_MHz": 0.699}}}, "structure": {"cell": {"a": 9.862, "b": 5.712, "c": 7.815, "beta": 90.13}, "sites": [["Ba", "2a", 0, 0, 0], ["La", "2b", 0, 0.0491, 0.5], ["Cr", "4c", 0.1664, 0.5384, 0.7839], ["O", "4c", 0.0858, 0.2903, 0.7301], ["O", "4c", 0.0858, 0.769, 0.6976], ["O", "4c", 0.1679, 0.581, 0.9896], ["O", "4c", 0.1735, 0.0283, 0.2881]], "relaxed_in": "r²SCAN+U (U = 1 eV on Cr)", "starting_structure": "a calculated one from the Alexandria database"}, "ground_state": {"method": "r²SCAN+U", "program": "dft", "energy_above_hull_meV_per_atom": 116, "magnetic_order": "ferromagnetic", "kind_of_order_is_decided_in_this_method": false}, "notes_on_the_results": {"notes": ["At Ba, Cr, O1, O2, O3 and O4, a coarser mesh of k-points may change the gradient by up to a quarter, or by 0.04 × 10²¹ V/m² where it is small.", "The remaining notes are on the crystal's structure and ground state.", "The crystal's relaxation began in space group P-3m1 with 12 atoms in the primitive cell, and didn't keep that symmetry.", "The magnetic order is undecided, since the lowest states are too close to rank with confidence.", "The electrons with a U may settle in several states, and this is the lowest that a search found in this cell.", "The ground state's Fermi level lies about 0.2 eV above a gap of about 2.4 eV, with 1 electron between them for every 12 atoms.", "The crystal comes out as a metal with its U, which suits insulators: a U favours moments, and an order of charges or orbitals that would open a gap can be missed."]}, "run_times": {"this_property": ["r²SCAN+U single point with electric field gradients, 2 runs (12 atoms, spin-polarised): 82 s (420 k-points) and 2.5 min (847 k-points) on 16 vCPUs (Intel Xeon)."]}}